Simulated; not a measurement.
{"formula": "C18H18N2O2", "space_group": "P-1", "property": "orbital make-up of the electronic states", "method": {"name": "r²SCAN+rVV10, with Löwdin's projections of the states", "program": "our DFT code", "known_error": "In our tests on 61 crystals, our DFT code and VASP agreed within 0.05 eV on a centre and 1 point on a share nine times in ten, but another choice of orbitals often changes a share by 10 to 60% of itself, and typically moves a centre by 0.1 eV, or by 0.3 for an early metal's d and 0.7 for a metal's p."}, "notes": ["Our DFT code projects the states on free atoms' orbitals, made orthogonal by Löwdin's method, and our own script averages over energy, so counts and shares are approximate.", "A shell's centre is the mean energy of the middle 80% of its filled states, over all its element's atoms, and its marks are the means around their 10% and 90% points. Its count includes its share of the bonds, so a formally empty shell has one too.", "Energies are from the valence-band top, and states are counted down to −12 eV. A shell may have gaps between its marks, so its centre is a mean and needn't be a level. Weight in a distant band can pull a mark far out, and the centre too.", "The shares of the highest filled and the lowest empty state are means over any states that are degenerate with them. Those within 0.3 eV can differ, since a flatter band nearby can outweigh that state.", "The rest of the states lies in shells that aren't named, such as most elements' outer s, or in no orbital, as between the atoms.", "The remaining notes are on the crystal's structure and ground state.", "In a crystal of molecules, the gap in r²SCAN+rVV10 was typically 35 to 45% narrower than by G₀W₀ in our tests."], "caution": "Some of these results are doubtful; see the notes after them.", "values": {"filled_shells": {"C 2p": {"electrons_per_atom": 2.8, "centre_eV": -4.82, "lower_mark_eV": -9.2, "upper_mark_eV": -1.1}, "H 1s": {"electrons_per_atom": 0.7, "centre_eV": -5.55, "lower_mark_eV": -9.2, "upper_mark_eV": -3.3}, "O 2p": {"electrons_per_atom": 4.7, "centre_eV": -3.11, "lower_mark_eV": -6.7, "upper_mark_eV": -0.5}, "N 2p": {"electrons_per_atom": 3.9, "centre_eV": -5.12, "lower_mark_eV": -10.2, "upper_mark_eV": -0.6}}, "shares_within_0.3_eV_of_the_valence_band_top_percent": {"C 2p": 84, "N 2p": 12, "O 2p": 2, "the rest": 2}, "shares_within_0.3_eV_of_the_conduction_band_bottom_percent": {"C 2p": 94, "H 1s": 1, "O 2p": 1, "the rest": 4}, "shares_of_the_highest_filled_state_percent": {"C 2p": 88, "N 2p": 9, "O 2p": 1, "the rest": 2}, "shares_of_the_lowest_empty_state_percent": {"C 2p": 94, "H 1s": 1, "the rest": 5}}, "structure": {"cell": {"a": 7.441, "b": 8.742, "c": 11.394, "alpha": 95.87, "beta": 92.17, "gamma": 101.37}, "sites": [["C", "2i", 0.0127, 0.0078, 0.3069], ["C", "2i", 0.0393, 0.8696, 0.2332], ["C", "2i", 0.0257, 0.7321, 0.5363], ["C", "2i", 0.077, 0.2713, 0.7839], ["C", "2i", 0.1479, 0.2373, 0.4434], ["C", "2i", 0.161, 0.3692, 0.0954], ["C", "2i", 0.1664, 0.1101, 0.3654], ["C", "2i", 0.161, 0.9577, 0.6732], ["C", "2i", 0.1796, 0.8292, 0.5952], ["C", "2i", 0.238, 0.2242, 0.0705], ["C", "2i", 0.2549, 0.3164, 0.7358], ["C", "2i", 0.2761, 0.5192, 0.0649], ["C", "2i", 0.3141, 0.4741, 0.7158], ["C", "2i", 0.3712, 0.2113, 0.7071], ["C", "2i", 0.4071, 0.583, 0.3621], ["C", "2i", 0.4041, 0.014, 0.8346], ["C", "2i", 0.4624, 0.7389, 0.3425], ["C", "2i", 0.4805, 0.5235, 0.6673], ["H", "2i", 0.0276, 0.3686, 0.83], ["H", "2i", 0.0398, 0.6334, 0.4741], ["H", "2i", 0.1317, 0.1184, 0.0676], ["H", "2i", 0.1742, 0.8777, 0.1976], ["H", "2i", 0.2293, 0.6222, 0.1034], ["H", "2i", 0.2009, 0.8176, 0.8473], ["H", "2i", 0.2261, 0.5564, 0.7391], ["H", "2i", 0.2681, 0.3122, 0.4899], ["H", "2i", 0.3108, 0.2262, 0.9892], ["H", "2i", 0.2699, 0.5176, 0.9685], ["H", "2i", 0.3016, 0.0852, 0.35], ["H", "2i", 0.2753, 0.5433, 0.3978], ["H", "2i", 0.316, 0.8068, 0.5817], ["H", "2i", 0.3412, 0.2229, 0.1414], ["H", "2i", 0.3745, 0.8223, 0.3621], ["H", "2i", 0.3762, 0.8669, 0.9575], ["H", "2i", 0.4199, 0.5279, 0.0933], ["H", "2i", 0.476, 0.3544, 0.3466], ["O", "2i", 0.0124, 0.3655, 0.1386], ["O", "2i", 0.4571, 0.8964, 0.1168], ["N", "2i", 0.3207, 0.0537, 0.7345], ["N", "2i", 0.3305, 0.8758, 0.8733]], "relaxed_in": "r²SCAN+rVV10", "starting_structure": "a measured one from the Crystallography Open Database"}, "ground_state": {"method": "r²SCAN+rVV10", "program": "our DFT code", "energy_above_hull_meV_per_atom": 163, "magnetic_order": "none"}, "notes_on_the_results": {"notes": ["What a shell has below the lowest energy that is counted, as in the 2s bands of N, O and F, is left out, so its count can be short. That limit may run through a band here, so the marks and centres of N 2p may depend on it.", "The remaining notes are on the crystal's structure and ground state.", "Its volume ends 5% smaller than in the measured structure from which it began. The calculation leaves out thermal and zero-point expansion."]}, "run_times": {"this_property": ["Our DFT code, r²SCAN+rVV10 single point with density of states (80 atoms, 36 k-points, 280-point k-mesh for the density of states): 6.4 min on 16 vCPUs (Intel Xeon)."]}}